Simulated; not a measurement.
{"formula": "Cu4O3", "space_group": "I4_1/amd", "property": "relaxed structure and ground state", "method": {"name": "optB88-vdW", "program": "VASP 6.6.1", "in_general": "The crystal is relaxed with density functional theory in VASP, a plane-wave PAW code, using optB88-vdW, a nonlocal van der Waals functional, with spin. DFT starts from a learned potential's guess (PET-MAD or PET-OMat) where that lies near the starting structure, and from the starting structure too where the guess goes far. A few collinear magnetic orders are tried wherever a moment survives, and the relaxation keeps the starting symmetry unless such an order lowers it. All this is at 0 K, for perfectly ordered crystals, without zero-point energy, spin–orbit coupling or a Hubbard U. VASP gives the energies, forces and stresses, and our own optimiser moves the atoms and the cell, with the stress corrected for the finite cutoff.", "caveats": ["The ground state's runs didn't search the filling of the open d or f shell, so a state of lower energy, perhaps with a gap, may have been missed."]}, "structure": {"origin_choice": 2, "cell": {"a": 5.886, "c": 9.898}, "sites": [["Cu", "8c", 0, 0, 0], ["Cu", "8d", 0, 0, 0.5], ["O", "4a", 0, 0.75, 0.125], ["O", "8e", 0, 0.25, 0.1376]], "relaxed_in": "optB88-vdW", "starting_structure": "a measured one from the Crystallography Open Database", "before_relaxation": {"space_group": "I4_1/amd", "origin_choice": 2, "cell": {"a": 5.837, "c": 9.932}, "sites": [["Cu", "8c", 0, 0, 0], ["Cu", "8d", 0, 0, 0.5], ["O", "4a", 0, 0.75, 0.125], ["O", "8e", 0, 0.25, 0.1327]]}}, "values": {"volume_Å3_per_atom": 12.25, "density_g_per_cm3": 5.85, "formation_energy_eV_per_atom": -0.662, "band_gap_eV": 0.0, "magnetic_order": "antiferromagnetic", "net_spin_moment_μB_per_formula_unit": 0.0, "largest_atomic_spin_moment_μB": 0.41}, "measured": ["Measured at an unlisted temperature: a = 5.837 Å and c = 9.932 Å (O’Keeffe and Bovin, American Mineralogist 63, 180, 1978; COD 9000603). The relaxed volume is 1.3% larger. In the measured cell, the relaxed fractional coordinates put every atom within 0.05 Å of its measured place."], "notes_on_the_results": {"notes": ["Relaxed Cu₄O₃: space group I4_1/amd, 14 atoms in the primitive cell, 12.25 Å³ per atom, 5.85 g/cm³", "Neighbours: Cu1 has 4 O (2 at 1.92 and 2 at 2.01 Å) [CuO₄ square, angles 83 to 97°]. Cu2 has 2 O at 1.84 Å (180° apart). O1 has 4 Cu at 1.92 Å. O2 has 4 Cu (2 at 1.84 and 2 at 2.01 Å). The shortest Cu–Cu distance is 2.94 Å.", "Formation energy: −0.662 eV per atom, from fcc Cu (space group Fm-3m) and O₂ molecules.", "Magnetism: antiferromagnetic, with no net moment. Spins are opposed in half of the Cu1–Cu1 pairs at 2.94 Å and in 3/4 at 3.23 Å. The moments within atomic spheres, whose radii are about 0.4 of each atom's shortest bond and so grow with it, are Cu1 ±0.41; O2 ±0.13 and 0.00 μB. DFT often gives a metal weak moments that the real one lacks, so these may not be real.", "This is the lowest state found from nine collinear starts. On the structure relaxed from parallel spins, rougher runs with fewer k-points give the states these energies in meV per magnetic atom, by the share of Cu1–Cu1 pairs that are opposed: this order (half at 2.95 Å, 3/4 at 3.23 Å and half at 5.75 Å), −11.2; all at 2.95 Å, half at 3.23 Å and all at 5.75 Å, −6.7; all at 2.95 Å, half at 3.23 Å and none at 5.75 Å, −6.3; half at 2.95 Å, 1/4 at 3.23 Å and half at 5.75 Å, −5.7; parallel (0.3 μB on Cu), 0. With each relaxed and with the full k-points, this state lies 13.0 meV per magnetic atom below parallel spins. The list leaves out further states, from −3.0 up. The atoms that count as magnetic here are half of the Cu.", "This order strains the crystal by up to 0.5% and shifts atoms by up to 0.03 Å, which is averaged out in the structure above.", "Band gap (optB88-vdW): none, or under 0.05 eV, as the valence and conduction bands touch or nearly do. They are at most 0.04 eV apart, and the search goes no further. The density of states at the Fermi level, averaged over about 0.1 eV, is 0.10 per eV per atom."]}, "run_times": {"this_calculation": ["VASP, optB88-vdW single point, 8 runs (14 atoms): from 47 s (3×3×3 k-mesh, spin-polarised, light settings) to 4.3 min (256 k-points, spin-polarised) on 16 vCPUs, summing to 19 min.", "VASP, optB88-vdW single point, 6 runs (28 atoms, spin-polarised): from 3.3 min (64 k-points, light settings) to 7.8 min (128 k-points) on 32 vCPUs (AMD EPYC), summing to 34 min.", "The learned potential PET-OMat, finite-difference Hessian to precondition DFT's relaxation, 3 runs: from 10 s to 12 s (both of those: 14 atoms) on 4 vCPUs (AMD EPYC), summing to 33 s.", "VASP, optB88-vdW relaxation, 2 runs (14 atoms, spin-polarised, 3 steps): 5.3 min (5×5×5 k-mesh) and 11 min (256 k-points) on 16 vCPUs (AMD EPYC).", "VASP, optB88-vdW relaxation (28 atoms, 60 k-points, spin-polarised, 4 steps): 16 min on 32 vCPUs (AMD EPYC).", "VASP, optB88-vdW single point with band energies (28 atoms, 128 k-points, bands at 303 k-points, spin-polarised): 33 min on 32 vCPUs (Intel Xeon).", "Together these used 53 vCPU-hours."]}}